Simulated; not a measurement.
{"series": "CH3C(CH2)NH2* → CH2C(CH2)NH2* + H*, on the clean faces of conductors", "what_changes": "the face", "about": "These values are gathered from the members' own records, and the series may have further members that aren't given here. A pair of members is compared in the methods that have both. The methods disagree on it if two put it in opposite orders, each by more than any stated margin, and it's otherwise too close to tell if one is within that margin. Signs are counted likewise. A percentage is null where the mean size is within the margin. Agreement between methods doesn't show that they're right.", "quantities": [{"quantity": "the reaction's energy, in eV", "methods_and_checks": ["Plane-wave PAW DFT. rev-vdW-DF2 made the structures and vibrations, from starts that learned potentials proposed, and r²SCAN+rVV10, optB88-vdW and RPBE are single points on those structures. optB88-vdW is close kin to rev-vdW-DF2, so their agreement shows little, and RPBE has no dispersion, so it binds large fragments too weakly. A star marks what is adsorbed. Each fragment is alone in its cell on a clean face, where a film that grows is crowded and rough. Energies are electronic, with no zero-point energy unless they say so. Against 9 binding energies of H, O and small molecules on Ru, Rh and Ir, derived from measurements, the mean absolute error was 0.33 eV (29% of the mean size) in rev-vdW-DF2, 0.49 (43%) in r²SCAN+rVV10, 0.33 (29%) in optB88-vdW and 0.29 (25%) in RPBE. In rev-vdW-DF2, all of them were too strong. RPBE's error is mostly that of NH₃ and two alkanes, which it binds too weakly or not at all. In rev-vdW-DF2, 7 differences between them of over 0.2 eV (0.61 on average) were 25% off, and 100% had the right sign. So rev-vdW-DF2 missed our pass mark (0.2 eV and 25%, with differences under 50% off and 85% right in sign). Trends between faces are barely tested. No measured case had a halogen, a precursor or a large ligand, or was on Mo or a compound."], "members": [{"member": "CoSi₂(111)", "rev-vdW-DF2": -0.12, "r²SCAN+rVV10": -0.3, "optB88-vdW": -0.07, "RPBE": 0.11}, {"member": "Cu(111)", "rev-vdW-DF2": 0.37, "r²SCAN+rVV10": 0.11, "optB88-vdW": 0.46, "RPBE": 0.77}, {"member": "NiAl(100)", "rev-vdW-DF2": 0.18, "r²SCAN+rVV10": 0.19, "optB88-vdW": 0.16, "RPBE": 0.11}, {"member": "NiSi(010)", "rev-vdW-DF2": 0.26, "r²SCAN+rVV10": 0.17, "optB88-vdW": 0.24, "RPBE": 0.23}, {"member": "NiSi₂(111)", "rev-vdW-DF2": -0.27, "r²SCAN+rVV10": -0.41, "optB88-vdW": -0.29, "RPBE": -0.12}, {"member": "β-Mo₂N(001)", "note": "CH2C(CH2)NH2* had the program's warning on its electronic state: density in vacuum.", "rev-vdW-DF2": -0.4, "r²SCAN+rVV10": -0.39, "optB88-vdW": -0.33, "RPBE": -0.18}, {"member": "δ-Ni₂Si(100)", "rev-vdW-DF2": 0.25, "r²SCAN+rVV10": 0.24, "optB88-vdW": 0.33, "RPBE": 0.33}, {"member": "η₂-CuAl(001)", "rev-vdW-DF2": 0.28, "r²SCAN+rVV10": 0.27, "optB88-vdW": 0.26, "RPBE": 0.22}, {"member": "θ-CuAl₂(001)", "rev-vdW-DF2": 0.64, "r²SCAN+rVV10": 0.88, "optB88-vdW": 0.6, "RPBE": 0.5}], "agreement": {"margin": 0.05, "all methods but RPBE": {"on_each_member's_sign": {"agree": 9, "disagree": 0}, "on_each_pair's_order": {"agree": 26, "disagree": 4, "too_close_to_tell": 6}}, "all methods": {"on_each_member's_sign": {"agree": 8, "disagree": 1}, "on_each_pair's_order": {"agree": 24, "disagree": 5, "too_close_to_tell": 7}}, "r²SCAN+rVV10 against rev-vdW-DF2": {"on_each_member's_sign": {"agree": 9, "disagree": 0}, "on_each_pair's_order": {"agree": 26, "disagree": 4, "too_close_to_tell": 6}, "mean_difference": -0.0478, "mean_absolute_difference_as_percent_of_the_mean_size": 34.3, "mean_absolute_difference_in_changes_between_members_as_percent_of_their_mean_size": 42.4}, "optB88-vdW against rev-vdW-DF2": {"on_each_member's_sign": {"agree": 9, "disagree": 0}, "on_each_pair's_order": {"agree": 32, "disagree": 0, "too_close_to_tell": 4}, "mean_difference": 0.0189, "mean_absolute_difference_as_percent_of_the_mean_size": 14.8, "mean_absolute_difference_in_changes_between_members_as_percent_of_their_mean_size": 15.4}, "RPBE against rev-vdW-DF2": {"on_each_member's_sign": {"agree": 8, "disagree": 1}, "on_each_pair's_order": {"agree": 31, "disagree": 1, "too_close_to_tell": 4}, "mean_difference": 0.0867, "mean_absolute_difference_as_percent_of_the_mean_size": 49.8, "mean_absolute_difference_in_changes_between_members_as_percent_of_their_mean_size": 54.6}}}, {"quantity": "the barrier, as the rise from the reactants to the highest of them, the top and the products, in eV", "methods_and_checks": ["Plane-wave PAW DFT. rev-vdW-DF2 made the structures and vibrations, from starts that learned potentials proposed, and r²SCAN+rVV10, optB88-vdW and RPBE are single points on those structures. optB88-vdW is close kin to rev-vdW-DF2, so their agreement shows little, and RPBE has no dispersion, so it binds large fragments too weakly. A star marks what is adsorbed. Each fragment is alone in its cell on a clean face, where a film that grows is crowded and rough. Energies are electronic, with no zero-point energy unless they say so. Against 15 barriers of small molecules on Ru, Rh, Ir and NiAl, derived from measurements (three are those of functionals that match molecular beams, one of them RPBE), the mean absolute error was 0.41 eV (46% of the mean size) in rev-vdW-DF2, 0.50 (55%) in r²SCAN+rVV10, 0.35 (39%) in optB88-vdW and 0.16 (18%) in RPBE. On average rev-vdW-DF2 put the 7 from the gas 0.56 eV (77%) too low, the 5 splittings on the surface 0.29 eV (31%) too low and the 3 recombinations 0.28 eV (22%) too high. In rev-vdW-DF2, 29 differences between them of over 0.2 eV (0.87 on average) were 58% off, and 86% had the right sign. So rev-vdW-DF2 missed our pass mark (0.2 eV and 25%, with differences under 50% off and 85% right in sign). RPBE met it. Trends between faces are barely tested. No measured case had a halogen, a precursor or a large ligand, or was on Mo or a silicide."], "members": [{"member": "CoSi₂(111)", "rev-vdW-DF2": 0.8, "r²SCAN+rVV10": 0.82, "optB88-vdW": 0.84, "RPBE": 0.92}, {"member": "Cu(111)", "rev-vdW-DF2": 1.14, "r²SCAN+rVV10": 1.03, "optB88-vdW": 1.23, "RPBE": 1.48}, {"member": "NiAl(100)", "rev-vdW-DF2": 1.31, "r²SCAN+rVV10": 1.42, "optB88-vdW": 1.35, "RPBE": 1.28}, {"member": "NiSi(010)", "rev-vdW-DF2": 1.53, "r²SCAN+rVV10": 1.67, "optB88-vdW": 1.52, "RPBE": 1.38}, {"member": "NiSi₂(111)", "rev-vdW-DF2": 0.6, "r²SCAN+rVV10": 0.59, "optB88-vdW": 0.58, "RPBE": 0.64}, {"member": "β-Mo₂N(001)", "note": "CH2C(CH2)NH2* had the program's warning on its electronic state: density in vacuum.", "rev-vdW-DF2": 0.47, "r²SCAN+rVV10": 0.54, "optB88-vdW": 0.51, "RPBE": 0.6}, {"member": "δ-Ni₂Si(100)", "rev-vdW-DF2": 0.94, "r²SCAN+rVV10": 0.96, "optB88-vdW": 1.0, "RPBE": 0.92}, {"member": "η₂-CuAl(001)", "rev-vdW-DF2": 1.3, "r²SCAN+rVV10": 1.27, "optB88-vdW": 1.39, "RPBE": 1.31}, {"member": "θ-CuAl₂(001)", "rev-vdW-DF2": 1.51, "r²SCAN+rVV10": 1.7, "optB88-vdW": 1.54, "RPBE": 1.43}], "agreement": {"margin": 0.05, "all methods but RPBE": {"on_each_member's_sign": {"agree": 9, "disagree": 0}, "on_each_pair's_order": {"agree": 33, "disagree": 0, "too_close_to_tell": 3}}, "all methods": {"on_each_member's_sign": {"agree": 9, "disagree": 0}, "on_each_pair's_order": {"agree": 28, "disagree": 3, "too_close_to_tell": 5}}, "r²SCAN+rVV10 against rev-vdW-DF2": {"on_each_member's_sign": {"agree": 9, "disagree": 0}, "on_each_pair's_order": {"agree": 33, "disagree": 0, "too_close_to_tell": 3}, "mean_difference": 0.0444, "mean_absolute_difference_as_percent_of_the_mean_size": 7.3, "mean_absolute_difference_in_changes_between_members_as_percent_of_their_mean_size": 24.0}, "optB88-vdW against rev-vdW-DF2": {"on_each_member's_sign": {"agree": 9, "disagree": 0}, "on_each_pair's_order": {"agree": 34, "disagree": 0, "too_close_to_tell": 2}, "mean_difference": 0.04, "mean_absolute_difference_as_percent_of_the_mean_size": 4.4, "mean_absolute_difference_in_changes_between_members_as_percent_of_their_mean_size": 9.6}, "RPBE against rev-vdW-DF2": {"on_each_member's_sign": {"agree": 9, "disagree": 0}, "on_each_pair's_order": {"agree": 28, "disagree": 3, "too_close_to_tell": 5}, "mean_difference": 0.04, "mean_absolute_difference_as_percent_of_the_mean_size": 9.6, "mean_absolute_difference_in_changes_between_members_as_percent_of_their_mean_size": 35.3}}}]}